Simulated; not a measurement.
{"formula": "Pb2O3", "space_group": "P2_1/c", "property": "relaxed structure and ground state", "method": {"name": "PBEsol", "program": "VASP 6.6.1", "in_general": "The crystal is relaxed with density functional theory in VASP, a plane-wave PAW code, using PBEsol, a GGA functional, with spin. DFT starts from a learned potential's guess (PET-MAD or PET-OMat) where that lies near the starting structure, and from the starting structure too where the guess goes far. A few collinear magnetic orders are tried wherever a moment survives, and the relaxation keeps the starting symmetry unless such an order lowers it. All this is at 0 K, for perfectly ordered crystals, without zero-point energy, spin–orbit coupling, a Hubbard U or long-range dispersion forces. VASP gives the energies, forces and stresses, and our own optimiser moves the atoms and the cell, with the stress corrected for the finite cutoff.", "caveats": ["Spin–orbit coupling, which is left out, may narrow or close this gap. In our tests on 186 insulators with lead, pooled over methods from PBE and r²SCAN to hybrids and G₀W₀, it took 0.3 eV off the gap in the median, and up to 1.4."]}, "values": {"volume_Å3_per_atom": 15.47, "density_g_per_cm3": 9.93, "formation_energy_eV_per_atom": -0.997, "band_gap_eV": 1.1, "least_direct_gap_eV": 1.18, "magnetic_order": "none"}, "structure": {"cell": {"a": 7.57, "b": 5.674, "c": 7.82, "beta": 112.89}, "sites": [["Pb", "4e", 0.0902, 0.2457, 0.117], ["Pb", "4e", 0.3881, 0.7408, 0.8567], ["O", "4e", 0.071, 0.0642, 0.3612], ["O", "4e", 0.1915, 0.5928, 0.55], ["O", "4e", 0.3719, 0.128, 0.7687]], "relaxed_in": "PBEsol", "starting_structure": "a calculated one from the Materials Project", "before_relaxation": {"space_group": "P2_1/c", "cell": {"a": 7.601, "b": 5.681, "c": 7.851, "beta": 112.93}, "sites": [["Pb", "4e", 0.0886, 0.2456, 0.1171], ["Pb", "4e", 0.3877, 0.7417, 0.8539], ["O", "4e", 0.0663, 0.0675, 0.3596], ["O", "4e", 0.1906, 0.5912, 0.5504], ["O", "4e", 0.3687, 0.1269, 0.7651]]}}, "notes_on_the_results": {"notes": ["Relaxed Pb₂O₃: space group P2_1/c, 20 atoms in the primitive cell, 15.47 Å³ per atom, 9.93 g/cm³", "Neighbours: Pb1 has 6 O at 2.12 to 2.23 Å [PbO₆ octahedron, angles 80 to 98°]. Pb2 has 6 O at 2.29 to 2.97 Å [1 more O at 3.41 Å]. O1 has 4 Pb (2 at 2.22, 1 at 2.23 and 1 at 2.97 Å). O2 has 4 Pb at 2.20 to 2.67 Å. O3 has 4 Pb (3 at 2.12 to 2.46 and 1 at 2.88 Å). The shortest Pb–Pb distance is 3.32 Å.", "Formation energy: −0.997 eV per atom, from fcc Pb (space group Fm-3m) and O₂ molecules.", "Magnetism: no moments survive from a start with parallel spins.", "Band gap (PBEsol): 1.10 eV, indirect, from a point near k = (0, 0.22, 0) to a point near k = (0.26, 0, −0.37). The least direct gap is 1.18 eV, at the zone-boundary point k = (0.5, 0, 0). Spin–orbit coupling, which is left out, may narrow or close this gap. In our tests on 186 insulators with lead, pooled over methods from PBE and r²SCAN to hybrids and G₀W₀, it took 0.3 eV off the gap in the median, and up to 1.4. Here k is in the reciprocal axes of the conventional cell."]}, "run_times": {"this_calculation": ["VASP, PBEsol single point, 2 runs (20 atoms): 92 s (24 k-points, spin-polarised, light settings) and 1.9 min (72 k-points) on 32 vCPUs.", "The learned potential PET-OMat, finite-difference Hessian to precondition DFT's relaxation (20 atoms): 15 s on 4 vCPUs (Intel Xeon).", "VASP, PBEsol relaxation (20 atoms, 24 k-points, 4 steps): 2.5 min on 32 vCPUs (Intel Xeon).", "VASP, PBEsol single point with band energies (20 atoms, 36 k-points, bands at 190 k-points): 8.8 min on 32 vCPUs (AMD EPYC).", "Together these used 7.9 vCPU-hours."]}}